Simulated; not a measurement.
{"formula": "TlCl", "space_group": "Pm-3m", "property": "the gap, split-off energies, and Rashba and valley splittings of an insulator", "method": {"name": "a study of the band edges with spin–orbit coupling, starting from the crystal as relaxed in r²SCAN+rVV10", "program": "dft", "settings": {"functional": "r2SCAN"}, "run_in": "r²SCAN with spin–orbit coupling", "as_run": ["The DFT code calculated the crystal again in r²SCAN with spin–orbit coupling, self-consistently and with no atom moved."], "in_general": "The DFT code finds the band edges self-consistently with spin–orbit coupling, on the ground state's structure. A Rashba or other linear coefficient is half the slope at which the spins' branches part, from where time reversal joins them. In r²SCAN, split-off energies lie typically 5% under the measurements in Carrier and Wei (arXiv:cond-mat/0403409). One giant Rashba splitting matches Sakano's photoemission (arXiv:1205.3005). The gaps are too narrow. The DFT code gives the levels and spins. Our own scripts take their differences and slopes, and take the crystal field out of a split-off energy by Hopfield's model."}, "notes": ["The DFT code calculated the crystal again in r²SCAN with spin–orbit coupling, self-consistently and with no atom moved.", "The crystal has an inversion, which with time reversal keeps every level twofold, so no band's spins are split."], "values": {"band_gap_with_spin–orbit_coupling_in_r²SCAN_in_eV": 1.8, "split-off_energy_of_the_valence_edge_in_r²SCAN_in_eV": null, "spin_splitting_at_the_valence_edge_in_r²SCAN_in_meV": 0, "linear_coefficient_of_the_valence_edge's_spin_splitting_in_r²SCAN_in_eV_Å": 0, "share_of_Rashba's_pattern_in_the_valence_edge's_spins_in_r²SCAN_in_%": 0, "share_of_the_valence_edge's_spins_on_one_axis_in_r²SCAN_in_%": null, "overall_share_of_the_valence_edge's_spins_on_one_axis_in_r²SCAN_in_%": null, "split-off_energy_of_the_conduction_edge_in_r²SCAN_in_eV": null, "spin_splitting_at_the_conduction_edge_in_r²SCAN_in_meV": 0, "linear_coefficient_of_the_conduction_edge's_spin_splitting_in_r²SCAN_in_eV_Å": 0, "share_of_Rashba's_pattern_in_the_conduction_edge's_spins_in_r²SCAN_in_%": 0, "share_of_the_conduction_edge's_spins_on_one_axis_in_r²SCAN_in_%": null, "overall_share_of_the_conduction_edge's_spins_on_one_axis_in_r²SCAN_in_%": null, "valley_splitting_of_the_valence_edge_in_r²SCAN_in_meV": 0}, "structure": {"cell": {"a": 3.794}, "sites": [["Tl", "1a", 0, 0, 0], ["Cl", "1b", 0.5, 0.5, 0.5]], "relaxed_in": "r²SCAN+rVV10", "starting_structure": "a measured one from the Crystallography Open Database"}, "notes_on_the_results": {"notes": ["Band gap with the coupling: 1.80 eV, indirect, from X to R, against 2.42 eV without it.", "Without the coupling, neither edge is a threefold level that lies clear of the other bands, so no split-off energy is given."]}, "run_times": {"this_calculation": ["r²SCAN single point, 2 runs (2 atoms): 1 s (256 k-points) and 1 s (686 k-points) on 4 vCPUs (Intel Xeon).", "r²SCAN single point with band energies, 2 runs (2 atoms, 256 k-points): 1 s (bands at 74 k-points) and 1 s (bands at 16 k-points) on 4 vCPUs (Intel Xeon).", "r²SCAN+SOC single point with band energies (2 atoms, 256 k-points, with a search for the band edges over many further k-points): 7 s on 4 vCPUs (Intel Xeon).", "Together these used 44 vCPU-seconds."]}}